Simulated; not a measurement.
{"formula": "Ca2Pd3Sn5", "space_group": "Cmc2_1", "property": "plasma frequency and Fermi velocity", "method": {"name": "r²SCAN", "program": "The DFT code and BoltzTraP2 26.3.1", "known_error": "In our tests on 28 metals, its plasma frequencies missed the measured ones by 13% in the median and were mostly too high, most of all in the magnets Fe and FeSn, at 1.7 and 2.6 times the measured."}, "notes": ["BoltzTraP2 interpolated the bands from 4169 irreducible k-points. The sums over the Fermi surface are at 300 K, without spin–orbit coupling. The plasma frequency is Drude's, unscreened. All electrons are taken to have one mean free path λ, which isn't calculated. Correlations that make electrons heavier are left out."], "values": {"plasma_frequency_eV": 3.47, "rms_fermi_velocity_1e5_m_per_s": 5.88, "resistivity_times_mean_free_path_1e-16_ohm_m2": 25.1, "lowest_plasma_frequency_eV": 2.15, "highest_plasma_frequency_eV": 4.6, "resistivity_times_mean_free_path_along_best_axis_1e-16_ohm_m2": 14.8, "resistivity_times_mean_free_path_along_worst_axis_1e-16_ohm_m2": 58.6}, "structure": {"cell": {"a": 4.502, "b": 26.647, "c": 7.411}, "sites": [["Ca", "4a", 0, 0.0238, 0], ["Ca", "4a", 0, 0.3264, 0.0331], ["Pd", "4a", 0, 0.1077, 0.7456], ["Pd", "4a", 0, 0.2779, 0.5402], ["Pd", "4a", 0, 0.4495, 0.7823], ["Sn", "4a", 0, 0.0962, 0.3796], ["Sn", "4a", 0, 0.2057, 0.83], ["Sn", "4a", 0, 0.2089, 0.2496], ["Sn", "4a", 0, 0.3812, 0.4934], ["Sn", "4a", 0, 0.4512, 0.1633]], "relaxed_in": "r²SCAN", "starting_structure": "a calculated one from the Alexandria database"}, "ground_state": {"method": "r²SCAN", "program": "dft", "energy_above_hull_meV_per_atom": 0, "magnetic_order": "none"}, "notes_on_the_results": {"notes": ["The plasma frequency is 4.60 eV along a, 3.23 along c and 2.15 along b, with a root mean square of 3.47. On their own k-mesh, these sums have 0.30 states per eV and atom at the Fermi level.", "The resistivity times λ is 14.8 × 10⁻¹⁶ Ω m² along a, 28.7 along c and 58.6 along b, with a harmonic mean of 25.1."]}, "run_times": {"this_property": ["r²SCAN single point with band energies, 16 runs (20 atoms, 120 k-points): from 26 s (bands at 43 k-points) to 4.3 min (bands at 787 k-points) on 16 vCPUs, summing to 34 min.", "BoltzTraP2, band interpolation and Boltzmann transport, 5 runs (20 atoms, 8 bands): from 2 s (43 irreducible k-points) to 13 s (1,573 irreducible k-points) on 4 vCPUs (Intel Xeon), summing to 25 s.", "BoltzTraP2, band interpolation and Boltzmann transport (20 atoms, 8 bands, 4,169 irreducible k-points): 58 s on 32 vCPUs (Intel Xeon).", "Together these used 9.7 vCPU-hours."]}}